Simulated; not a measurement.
{"material": "amorphous Hf₀.₆Al₀.₄O₁.₈ on InP", "family": "amorphous insulators on silicon, germanium and other cubic channels", "design": {"channel": "InP", "host": "Hf", "guest": "Al", "share": 0.4, "nitrogen": 0}, "what": "one periodic stack of amorphous Hf₀.₆Al₀.₄O₁.₈ and InP(001), with two interfaces", "formula": "Al22Hf33In48O111P40", "method": "A stack is periodic, with two abrupt interfaces on InP(001), and has no native oxide, interlayer, hydrogen or fixed charge. Both of the channel's faces end in In. The insulator has just enough extra anions to take the electrons of the faces' cut bonds. The insulator was melted and quenched between the faces by the learned potential PET-MAD, with every mass set to 25 u, under restraints that keep the channel whole, its back bonds free of anions, the anions apart and the film unpolarised. Then r²SCAN relaxed it for up to about eight steps at one k-point, with the channel's inner planes held, and lined up the two sides by the potentials at their atoms. The insulator's edges are medians over 6 cells of the glass alone, which PET-MAD quenched and r²SCAN relaxed. They are from PBE0 with 1/ε∞ of exact exchange, in one snapshot of PET-MAD's zero-point and 300 K vibrations. The channel's edges are HSE06's at r²SCAN's lattice, with the valence edge raised as spin–orbit coupling raises r²SCAN's. The code is our DFT code, but for the channel's lattice and spin–orbit shift and the glass's ε∞, which are VASP's.", "check_against_measurements": {"summary": "This method failed its check, against internal photoemission from one group on 12 channels and photoemission from seven groups on silicon. Between channels, a change in the insulator's conduction edge over the channel's valence edge was 0.68 eV off (root mean square), where 0.5 was allowed and predicting no change gives 0.70. A change of insulator was 0.69 eV off for electrons, against 0.64, and 0.87 for holes, against 0.92. Without silica, both were about twice as far off as predicting no change. Against internal photoemission, the conduction edges of insulators other than silica lay 0.5 eV too low on silicon, on average, and 0.5 eV too high on germanium. Barriers for holes were 0.7 eV too high on average, and Al₂O₃'s and HfO₂'s on silicon 0.9 to 2.3 eV too high. Nine of the alloy channels weren't compared, SiGe among them. The channel's gap, which the barrier for electrons subtracts, is unchecked, as are the density, the permittivity and the bonds.", "properties": {}}, "caveats": ["The potential feels no long-range field, and it sets where the ions near the interface end up, and so the interface's dipole. Melting eight pairs again in r²SCAN moved their mean barriers by up to 0.7 eV, and the standard errors leave that out.", "A stack has a gap if r²SCAN gives it over 0.3 eV at its one k-point. The others are averaged in, and the mean is unsound if they are the majority.", "By our own rule, a cell is partly crystallised if its cations' strongest Bragg peak is over half a perfect crystal's. Glassy ones have 0.15 to 0.4 of it, and some lie between.", "The hybrid's gaps of these glasses can miss those of real films by about 2 eV either way. Silica's is 9.9 eV against a measured 8.9 (Afanas'ev and Stesmans, 2000)."], "this_stack": {"electron_barrier_ev": 2.76, "hole_barrier_ev": 2.491, "r2scan_gap_at_one_k_point_ev": 1.818}, "mean_of_all_stacks": {"electron_barrier_ev": 2.745, "hole_barrier_ev": 2.508, "percent_with_a_gap": 100.0}, "partly_crystallised": false, "strongest_bragg_peak_of_the_cations": 0.196, "mean_atom_of_the_channel_faces": {"bonds_to_insulator_anions": 2.5, "bonds_to_insulator_cations": 0.062, "bonds_along_the_face": 0.0, "share_with_under_four_bonds": 0.0}, "largest_force_left_ev_angstrom": 0.107, "quench_ps": 13.8, "structure_from_learned_potential": {"lattice_angstrom": [[11.81, 0.0, 0.0], [0.0, 11.81, 0.0], [0.0, 0.0, 33.054]], "sites_fractional": [["In", 0.0472, 0.0341, 0.4498], ["In", 0.2926, 0.2591, 0.4468], ["In", 0.997, 0.4856, 0.4516], ["In", 0.2879, 0.8042, 0.451], ["In", 0.5186, 0.0113, 0.4268], ["In", 0.7518, 0.2592, 0.4408], ["In", 0.4869, 0.5162, 0.4595], ["In", 0.7385, 0.7128, 0.4505], ["P", 0.1439, 0.3845, 0.4068], ["P", 0.3748, 0.1308, 0.3927], ["P", 0.1298, 0.8785, 0.4029], ["P", 0.3766, 0.6388, 0.4083], ["P", 0.6237, 0.3973, 0.4026], ["P", 0.8882, 0.1275, 0.4046], ["P", 0.6494, 0.8632, 0.4011], ["P", 0.8803, 0.6157, 0.4044], ["In", 0.0105, 0.259, 0.3596], ["In", 0.2465, 0.9984, 0.3546], ["In", 0.0011, 0.7506, 0.3589], ["In", 0.2573, 0.5108, 0.3593], ["In", 0.5119, 0.2641, 0.3568], ["In", 0.7624, 0.0056, 0.3576], ["In", 0.5045, 0.7495, 0.3587], ["In", 0.7522, 0.5023, 0.3563], ["P", 0.125, 0.125, 0.3126], ["P", 0.375, 0.375, 0.3126], ["P", 0.125, 0.625, 0.3126], ["P", 0.375, 0.875, 0.3126], ["P", 0.625, 0.125, 0.3126], ["P", 0.875, 0.375, 0.3126], ["P", 0.625, 0.625, 0.3126], ["P", 0.875, 0.875, 0.3126], ["In", 0.0, 0.0, 0.268], ["In", 0.25, 0.25, 0.268], ["In", 0.0, 0.5, 0.268], ["In", 0.25, 0.75, 0.268], ["In", 0.5, 0.0, 0.268], ["In", 0.75, 0.25, 0.268], ["In", 0.5, 0.5, 0.268], ["In", 0.75, 0.75, 0.268], ["P", 0.125, 0.375, 0.2233], ["P", 0.375, 0.125, 0.2233], ["P", 0.125, 0.875, 0.2233], ["P", 0.375, 0.625, 0.2233], ["P", 0.625, 0.375, 0.2233], ["P", 0.875, 0.125, 0.2233], ["P", 0.625, 0.875, 0.2233], ["P", 0.875, 0.625, 0.2233], ["In", 0.0, 0.25, 0.1786], ["In", 0.25, 0.0, 0.1786], ["In", 0.0, 0.75, 0.1786], ["In", 0.25, 0.5, 0.1786], ["In", 0.5, 0.25, 0.1786], ["In", 0.75, 0.0, 0.1786], ["In", 0.5, 0.75, 0.1786], ["In", 0.75, 0.5, 0.1786], ["P", 0.125, 0.125, 0.134], ["P", 0.375, 0.375, 0.134], ["P", 0.125, 0.625, 0.134], ["P", 0.375, 0.875, 0.134], ["P", 0.625, 0.125, 0.134], ["P", 0.875, 0.375, 0.134], ["P", 0.625, 0.625, 0.134], ["P", 0.875, 0.875, 0.134], ["In", 0.0067, 0.9976, 0.0902], ["In", 0.2581, 0.2436, 0.0882], ["In", 0.0031, 0.4977, 0.0907], ["In", 0.2532, 0.7481, 0.089], ["In", 0.4998, 0.9983, 0.0869], ["In", 0.7465, 0.2544, 0.0889], ["In", 0.5027, 0.5015, 0.0877], ["In", 0.7459, 0.7485, 0.0882], ["P", 0.139, 0.3829, 0.0478], ["P", 0.3879, 0.1292, 0.038], ["P", 0.1405, 0.8844, 0.0437], ["P", 0.3842, 0.636, 0.0436], ["P", 0.6296, 0.3793, 0.0408], ["P", 0.8815, 0.1267, 0.0486], ["P", 0.6161, 0.863, 0.0413], ["P", 0.8729, 0.6151, 0.0452], ["In", 0.0077, 0.2572, 0.0091], ["In", 0.2797, 0.9866, 0.9932], ["In", 0.9886, 0.7636, 0.0122], ["In", 0.2835, 0.4928, 0.002], ["In", 0.5029, 0.2689, 0.9894], ["In", 0.7476, 0.0033, 0.0087], ["In", 0.5045, 0.744, 0.9851], ["In", 0.7789, 0.4785, 0.9943], ["O", 0.9601, 0.8132, 0.7475], ["O", 0.2467, 0.3302, 0.631], ["O", 0.1104, 0.7144, 0.5637], ["O", 0.9236, 0.3324, 0.4767], ["Hf", 0.9237, 0.9033, 0.9322], ["Al", 0.137, 0.8362, 0.5277], ["O", 0.5876, 0.3681, 0.6315], ["Hf", 0.9803, 0.3691, 0.9219], ["Al", 0.2793, 0.4692, 0.651], ["O", 0.1776, 0.4828, 0.5599], ["O", 0.4309, 0.9035, 0.4682], ["O", 0.8393, 0.852, 0.8299], ["O", 0.5133, 0.047, 0.9107], ["O", 0.7384, 0.6448, 0.7506], ["Hf", 0.0996, 0.6297, 0.9162], ["Al", 0.3699, 0.4646, 0.7312], ["Hf", 0.5528, 0.3161, 0.6889], ["O", 0.1009, 0.2691, 0.953], ["O", 0.3459, 0.4338, 0.7854], ["O", 0.6905, 0.3152, 0.498], ["Hf", 0.4489, 0.5024, 0.8285], ["Al", 0.1237, 0.5523, 0.7317], ["Hf", 0.8809, 0.6976, 0.7139], ["Hf", 0.6633, 0.6772, 0.5438], ["Al", 0.1019, 0.8078, 0.7261], ["Hf", 0.3151, 0.9192, 0.605], ["Hf", 0.9689, 0.004, 0.5587], ["Hf", 0.5319, 0.2212, 0.5013], ["Al", 0.6861, 0.7875, 0.6389], ["O", 0.2965, 0.8647, 0.8062], ["Hf", 0.3815, 0.2508, 0.7873], ["Al", 0.6608, 0.0764, 0.9207], ["O", 0.6394, 0.9286, 0.6328], ["O", 0.3504, 0.3594, 0.9694], ["O", 0.364, 0.9655, 0.5486], ["Al", 0.5789, 0.5074, 0.9302], ["O", 0.99, 0.6328, 0.8613], ["Al", 0.9567, 0.7802, 0.8527], ["O", 0.6944, 0.1919, 0.8862], ["O", 0.9996, 0.5857, 0.5025], ["O", 0.5829, 0.3586, 0.9419], ["O", 0.7966, 0.737, 0.5096], ["O", 0.6822, 0.2487, 0.7146], ["Hf", 0.1137, 0.3498, 0.5856], ["O", 0.4378, 0.3464, 0.4713], ["O", 0.2082, 0.7214, 0.8851], ["Hf", 0.4465, 0.9548, 0.8167], ["O", 0.1754, 0.9493, 0.4885], ["Hf", 0.8164, 0.3816, 0.5349], ["Hf", 0.6978, 0.126, 0.7549], ["O", 0.4903, 0.5904, 0.9583], ["Al", 0.5973, 0.5756, 0.7385], ["Hf", 0.5368, 0.5387, 0.6398], ["O", 0.0121, 0.3995, 0.6285], ["O", 0.8536, 0.3897, 0.8807], ["Hf", 0.1208, 0.737, 0.6265], ["O", 0.8065, 0.003, 0.5616], ["O", 0.8211, 0.017, 0.7537], ["O", 0.5773, 0.4738, 0.8767], ["Hf", 0.3499, 0.7367, 0.7671], ["O", 0.8017, 0.5481, 0.549], ["O", 0.6152, 0.4885, 0.6962], ["O", 0.4472, 0.1934, 0.6608], ["Hf", 0.189, 0.865, 0.8559], ["Al", 0.3037, 0.1962, 0.6463], ["O", 0.4444, 0.6072, 0.7361], ["O", 0.0307, 0.8677, 0.8873], ["O", 0.5857, 0.0455, 0.702], ["Hf", 0.6558, 0.9687, 0.5738], ["O", 0.1003, 0.4431, 0.8822], ["O", 0.7017, 0.6648, 0.8504], ["O", 0.9758, 0.3268, 0.5483], ["Al", 0.0164, 0.5335, 0.6469], ["O", 0.5679, 0.8353, 0.5415], ["O", 0.0607, 0.8337, 0.8155], ["O", 0.5672, 0.0549, 0.5269], ["O", 0.9915, 0.558, 0.7008], ["O", 0.7456, 0.2194, 0.8016], ["O", 0.3981, 0.5425, 0.5224], ["O", 0.2931, 0.7459, 0.6006], ["O", 0.6601, 0.1147, 0.9716], ["Hf", 0.8423, 0.2259, 0.8492], ["Al", 0.4657, 0.4633, 0.5608], ["O", 0.4135, 0.4606, 0.6757], ["Hf", 0.2376, 0.0791, 0.5261], ["O", 0.7638, 0.9666, 0.9099], ["O", 0.5786, 0.8096, 0.9202], ["O", 0.247, 0.7397, 0.5086], ["Al", 0.7241, 0.5951, 0.8033], ["O", 0.5108, 0.3186, 0.5561], ["Al", 0.5445, 0.0478, 0.6504], ["O", 0.1959, 0.5179, 0.9475], ["O", 0.6002, 0.121, 0.6058], ["O", 0.0689, 0.0615, 0.7788], ["O", 0.8446, 0.75, 0.901], ["O", 0.8908, 0.3532, 0.9749], ["O", 0.44, 0.3219, 0.7345], ["O", 0.395, 0.877, 0.9637], ["Hf", 0.0053, 0.4713, 0.8275], ["O", 0.5544, 0.0597, 0.7796], ["O", 0.399, 0.659, 0.8148], ["O", 0.1704, 0.9043, 0.6395], ["O", 0.3623, 0.9262, 0.8773], ["O", 0.9711, 0.6431, 0.6134], ["O", 0.1889, 0.9236, 0.7277], ["O", 0.2376, 0.0771, 0.9407], ["O", 0.722, 0.5486, 0.9382], ["Al", 0.478, 0.9343, 0.5168], ["O", 0.7346, 0.7701, 0.5882], ["O", 0.603, 0.15, 0.452], ["O", 0.3692, 0.151, 0.4977], ["O", 0.1526, 0.2161, 0.5464], ["O", 0.1688, 0.0399, 0.8641], ["Al", 0.4649, 0.9049, 0.9169], ["O", 0.9267, 0.0832, 0.8334], ["O", 0.6131, 0.623, 0.4844], ["O", 0.1522, 0.9527, 0.5629], ["O", 0.1869, 0.134, 0.6792], ["O", 0.4551, 0.8717, 0.7557], ["O", 0.844, 0.5249, 0.8204], ["Hf", 0.2667, 0.3755, 0.9131], ["Hf", 0.8233, 0.5758, 0.8886], ["Hf", 0.9334, 0.6733, 0.5451], ["O", 0.2307, 0.4713, 0.7087], ["O", 0.1693, 0.5758, 0.6425], ["O", 0.3627, 0.0966, 0.7453], ["Al", 0.1326, 0.0503, 0.6361], ["O", 0.983, 0.8471, 0.5307], ["O", 0.4231, 0.962, 0.645], ["Hf", 0.0915, 0.1672, 0.8305], ["Al", 0.6143, 0.2675, 0.5936], ["O", 0.0794, 0.5154, 0.7794], ["Hf", 0.3311, 0.1057, 0.8889], ["O", 0.042, 0.7608, 0.6804], ["O", 0.9915, 0.2102, 0.8901], ["Hf", 0.2705, 0.6206, 0.5554], ["O", 0.3503, 0.4674, 0.8762], ["O", 0.2085, 0.235, 0.8799], ["O", 0.4932, 0.3198, 0.8268], ["O", 0.9762, 0.0987, 0.5093], ["O", 0.5968, 0.5267, 0.7898], ["O", 0.9472, 0.5398, 0.9309], ["Hf", 0.5592, 0.3017, 0.8831], ["O", 0.5802, 0.5518, 0.5771], ["O", 0.5809, 0.8927, 0.8407], ["O", 0.0057, 0.0405, 0.946], ["O", 0.8649, 0.8774, 0.9887], ["O", 0.0429, 0.7513, 0.9535], ["Hf", 0.6986, 0.8252, 0.8751], ["O", 0.2139, 0.2169, 0.7869], ["O", 0.792, 0.7625, 0.6738], ["O", 0.1925, 0.6912, 0.7408], ["O", 0.9842, 0.303, 0.8181], ["Hf", 0.1957, 0.0836, 0.7386], ["Al", 0.0989, 0.1373, 0.9233], ["Hf", 0.9323, 0.9522, 0.7911], ["O", 0.259, 0.0971, 0.6086], ["O", 0.1425, 0.1806, 0.4718], ["Al", 0.4815, 0.0077, 0.7351], ["O", 0.3898, 0.1136, 0.8304], ["O", 0.7486, 0.2957, 0.5766], ["O", 0.5763, 0.6931, 0.6497], ["Al", 0.0311, 0.2404, 0.507], ["O", 0.3779, 0.5152, 0.6032], ["O", 0.0071, 0.0728, 0.6118], ["O", 0.4106, 0.2518, 0.9047]]}, "structure_after_r2scan": {"lattice_angstrom": [[11.81, 0.0, 0.0], [0.0, 11.81, 0.0], [0.0, 0.0, 33.054]], "sites_fractional": [["In", 0.0327, 0.0277, 0.4489], ["In", 0.277, 0.2511, 0.4476], ["In", 0.9813, 0.4764, 0.451], ["In", 0.2746, 0.7964, 0.4509], ["In", 0.5085, 0.0055, 0.428], ["In", 0.7408, 0.254, 0.4426], ["In", 0.4737, 0.5068, 0.4597], ["In", 0.7241, 0.707, 0.4518], ["P", 0.1353, 0.3812, 0.4073], ["P", 0.3681, 0.1281, 0.3934], ["P", 0.1224, 0.8753, 0.4022], ["P", 0.3697, 0.6342, 0.4085], ["P", 0.617, 0.3936, 0.4037], ["P", 0.878, 0.1245, 0.4046], ["P", 0.642, 0.8601, 0.4022], ["P", 0.8707, 0.6142, 0.4052], ["In", 0.005, 0.2542, 0.36], ["In", 0.2429, 0.9946, 0.3547], ["In", 0.9961, 0.7459, 0.3589], ["In", 0.2526, 0.5064, 0.3595], ["In", 0.5074, 0.2599, 0.3574], ["In", 0.7568, 0.0007, 0.3577], ["In", 0.4999, 0.7455, 0.3589], ["In", 0.7469, 0.4977, 0.3568], ["P", 0.125, 0.125, 0.3126], ["P", 0.375, 0.375, 0.3126], ["P", 0.125, 0.625, 0.3126], ["P", 0.375, 0.875, 0.3126], ["P", 0.625, 0.125, 0.3126], ["P", 0.875, 0.375, 0.3126], ["P", 0.625, 0.625, 0.3126], ["P", 0.875, 0.875, 0.3126], ["In", 0.0, 0.0, 0.268], ["In", 0.25, 0.25, 0.268], ["In", 0.0, 0.5, 0.268], ["In", 0.25, 0.75, 0.268], ["In", 0.5, 0.0, 0.268], ["In", 0.75, 0.25, 0.268], ["In", 0.5, 0.5, 0.268], ["In", 0.75, 0.75, 0.268], ["P", 0.125, 0.375, 0.2233], ["P", 0.375, 0.125, 0.2233], ["P", 0.125, 0.875, 0.2233], ["P", 0.375, 0.625, 0.2233], ["P", 0.625, 0.375, 0.2233], ["P", 0.875, 0.125, 0.2233], ["P", 0.625, 0.875, 0.2233], ["P", 0.875, 0.625, 0.2233], ["In", 0.0, 0.25, 0.1786], ["In", 0.25, 0.0, 0.1786], ["In", 0.0, 0.75, 0.1786], ["In", 0.25, 0.5, 0.1786], ["In", 0.5, 0.25, 0.1786], ["In", 0.75, 0.0, 0.1786], ["In", 0.5, 0.75, 0.1786], ["In", 0.75, 0.5, 0.1786], ["P", 0.125, 0.125, 0.134], ["P", 0.375, 0.375, 0.134], ["P", 0.125, 0.625, 0.134], ["P", 0.375, 0.875, 0.134], ["P", 0.625, 0.125, 0.134], ["P", 0.875, 0.375, 0.134], ["P", 0.625, 0.625, 0.134], ["P", 0.875, 0.875, 0.134], ["In", 0.0016, 0.0008, 0.0903], ["In", 0.2519, 0.2492, 0.0874], ["In", 0.0044, 0.4956, 0.0902], ["In", 0.2489, 0.7513, 0.0897], ["In", 0.4963, 0.9992, 0.0867], ["In", 0.7442, 0.2565, 0.0885], ["In", 0.5022, 0.5001, 0.0878], ["In", 0.7424, 0.751, 0.088], ["P", 0.1432, 0.3926, 0.045], ["P", 0.3757, 0.124, 0.0383], ["P", 0.1299, 0.8808, 0.044], ["P", 0.3815, 0.6376, 0.0452], ["P", 0.6214, 0.3761, 0.0395], ["P", 0.8774, 0.1281, 0.0474], ["P", 0.6077, 0.861, 0.0409], ["P", 0.8646, 0.6099, 0.0464], ["In", 0.0061, 0.2646, 0.0109], ["In", 0.2637, 0.9824, 0.994], ["In", 0.9776, 0.7598, 0.0134], ["In", 0.3, 0.5056, 0.9942], ["In", 0.4921, 0.2555, 0.9906], ["In", 0.738, 0.0052, 0.0097], ["In", 0.4884, 0.7384, 0.9848], ["In", 0.7702, 0.4806, 0.9932], ["O", 0.9309, 0.8028, 0.7474], ["O", 0.2199, 0.3195, 0.6316], ["O", 0.0896, 0.7048, 0.5634], ["O", 0.9062, 0.3247, 0.4764], ["Hf", 0.8982, 0.8903, 0.9335], ["Al", 0.1174, 0.828, 0.5273], ["O", 0.5621, 0.3582, 0.6329], ["Hf", 0.951, 0.3552, 0.9222], ["Al", 0.2511, 0.4585, 0.6517], ["O", 0.1545, 0.4731, 0.5599], ["O", 0.414, 0.9001, 0.4683], ["O", 0.8088, 0.8403, 0.831], ["O", 0.488, 0.0331, 0.9116], ["O", 0.7093, 0.6323, 0.7515], ["Hf", 0.0726, 0.6145, 0.9167], ["Al", 0.3403, 0.4523, 0.7317], ["Hf", 0.5265, 0.3043, 0.6902], ["O", 0.0825, 0.262, 0.951], ["O", 0.3144, 0.4201, 0.7857], ["O", 0.6728, 0.3097, 0.4996], ["Hf", 0.4155, 0.4891, 0.8297], ["Al", 0.0933, 0.5393, 0.732], ["Hf", 0.8528, 0.6853, 0.7146], ["Hf", 0.6408, 0.6674, 0.5447], ["Al", 0.0733, 0.7958, 0.7266], ["Hf", 0.2893, 0.9095, 0.6049], ["Hf", 0.9466, 0.9937, 0.5576], ["Hf", 0.5151, 0.2131, 0.5022], ["Al", 0.6565, 0.7771, 0.6407], ["O", 0.2658, 0.851, 0.8068], ["Hf", 0.3518, 0.2385, 0.7876], ["Al", 0.6347, 0.0648, 0.9215], ["O", 0.6126, 0.9188, 0.6346], ["O", 0.3343, 0.3492, 0.9687], ["O", 0.3424, 0.9566, 0.5491], ["Al", 0.5494, 0.4946, 0.9309], ["O", 0.9588, 0.6192, 0.862], ["Al", 0.9262, 0.7673, 0.8539], ["O", 0.6658, 0.1785, 0.8862], ["O", 0.9791, 0.5741, 0.5028], ["O", 0.5591, 0.3462, 0.9413], ["O", 0.7762, 0.7291, 0.5116], ["O", 0.6557, 0.2355, 0.715], ["Hf", 0.0898, 0.3407, 0.5857], ["O", 0.4241, 0.3379, 0.4715], ["O", 0.1776, 0.7077, 0.8849], ["Hf", 0.4166, 0.9408, 0.8172], ["O", 0.1554, 0.9434, 0.4891], ["Hf", 0.7951, 0.3739, 0.537], ["Hf", 0.6683, 0.1131, 0.7555], ["O", 0.4559, 0.5765, 0.959], ["Al", 0.567, 0.5645, 0.7396], ["Hf", 0.5092, 0.5274, 0.641], ["O", 0.9856, 0.3924, 0.6275], ["O", 0.8223, 0.3771, 0.8817], ["Hf", 0.0966, 0.7279, 0.6266], ["O", 0.7847, 0.986, 0.5628], ["O", 0.7901, 0.003, 0.7547], ["O", 0.544, 0.4629, 0.8774], ["Hf", 0.3189, 0.7241, 0.7676], ["O", 0.7805, 0.5404, 0.5506], ["O", 0.5854, 0.4753, 0.6981], ["O", 0.4203, 0.1826, 0.6614], ["Hf", 0.1583, 0.8518, 0.8565], ["Al", 0.2773, 0.1856, 0.6469], ["O", 0.4141, 0.5949, 0.737], ["O", 0.0018, 0.8551, 0.8876], ["O", 0.5564, 0.0344, 0.7029], ["Hf", 0.6332, 0.9552, 0.5754], ["O", 0.0685, 0.4327, 0.8838], ["O", 0.6734, 0.6523, 0.8511], ["O", 0.9532, 0.3155, 0.5485], ["Al", 0.9892, 0.5253, 0.6466], ["O", 0.5448, 0.8257, 0.5413], ["O", 0.0295, 0.8197, 0.8162], ["O", 0.5474, 0.0464, 0.5283], ["O", 0.9621, 0.5461, 0.7006], ["O", 0.7161, 0.2065, 0.8022], ["O", 0.3773, 0.5333, 0.5227], ["O", 0.269, 0.736, 0.6014], ["O", 0.6383, 0.1086, 0.972], ["Hf", 0.813, 0.2131, 0.8498], ["Al", 0.4432, 0.4541, 0.5613], ["O", 0.3841, 0.4509, 0.6763], ["Hf", 0.2174, 0.0716, 0.5263], ["O", 0.7356, 0.9531, 0.9114], ["O", 0.5505, 0.7931, 0.9215], ["O", 0.2278, 0.7325, 0.5084], ["Al", 0.6942, 0.5813, 0.804], ["O", 0.4919, 0.3102, 0.5569], ["Al", 0.5182, 0.0384, 0.651], ["O", 0.1776, 0.5103, 0.9471], ["O", 0.5782, 0.1121, 0.6074], ["O", 0.0404, 0.0468, 0.7792], ["O", 0.8168, 0.738, 0.9017], ["O", 0.8755, 0.3452, 0.9776], ["O", 0.411, 0.3098, 0.735], ["O", 0.3726, 0.8673, 0.9644], ["Hf", 0.9752, 0.4594, 0.8281], ["O", 0.5254, 0.0461, 0.7805], ["O", 0.3667, 0.646, 0.8154], ["O", 0.1433, 0.895, 0.6394], ["O", 0.3332, 0.9132, 0.8782], ["O", 0.9469, 0.6355, 0.6127], ["O", 0.1611, 0.9112, 0.7279], ["O", 0.2125, 0.0671, 0.9413], ["O", 0.6904, 0.542, 0.9388], ["Al", 0.4575, 0.9277, 0.5175], ["O", 0.7031, 0.7634, 0.5899], ["O", 0.5928, 0.1433, 0.454], ["O", 0.3504, 0.1445, 0.4988], ["O", 0.1321, 0.2093, 0.5464], ["O", 0.138, 0.0266, 0.8652], ["Al", 0.4384, 0.8917, 0.9168], ["O", 0.8975, 0.0709, 0.8338], ["O", 0.5971, 0.6154, 0.485], ["O", 0.1309, 0.9433, 0.563], ["O", 0.1595, 0.1228, 0.6793], ["O", 0.4256, 0.8583, 0.7565], ["O", 0.8132, 0.5094, 0.8208], ["Hf", 0.2384, 0.3589, 0.9155], ["Hf", 0.7936, 0.5631, 0.8891], ["Hf", 0.9142, 0.6636, 0.5447], ["O", 0.2007, 0.4583, 0.7092], ["O", 0.1435, 0.566, 0.6428], ["O", 0.3337, 0.0828, 0.7458], ["Al", 0.1063, 0.0409, 0.6356], ["O", 0.9638, 0.8371, 0.5293], ["O", 0.3967, 0.9527, 0.6449], ["Hf", 0.0622, 0.1537, 0.8306], ["Al", 0.5925, 0.2584, 0.5952], ["O", 0.0471, 0.5032, 0.7796], ["Hf", 0.3032, 0.0926, 0.8891], ["O", 0.0162, 0.7479, 0.6806], ["O", 0.9613, 0.1975, 0.8911], ["Hf", 0.2483, 0.6108, 0.5555], ["O", 0.3158, 0.4504, 0.8759], ["O", 0.1797, 0.2207, 0.8799], ["O", 0.4635, 0.3066, 0.8271], ["O", 0.9548, 0.0908, 0.5091], ["O", 0.5657, 0.5157, 0.7908], ["O", 0.9159, 0.5277, 0.9326], ["Hf", 0.5307, 0.289, 0.8834], ["O", 0.5564, 0.5432, 0.5784], ["O", 0.5494, 0.8798, 0.843], ["O", 0.9804, 0.0282, 0.9454], ["O", 0.8481, 0.8696, 0.991], ["O", 0.0172, 0.7388, 0.9535], ["Hf", 0.6715, 0.8133, 0.8758], ["O", 0.1841, 0.2035, 0.787], ["O", 0.765, 0.7503, 0.6747], ["O", 0.1618, 0.6778, 0.7417], ["O", 0.9562, 0.2907, 0.8192], ["Hf", 0.167, 0.0711, 0.7386], ["Al", 0.0732, 0.1256, 0.9227], ["Hf", 0.9029, 0.9395, 0.7919], ["O", 0.2337, 0.0878, 0.6088], ["O", 0.1245, 0.1734, 0.4722], ["Al", 0.4528, 0.9943, 0.7359], ["O", 0.3588, 0.0988, 0.8303], ["O", 0.7272, 0.291, 0.5793], ["O", 0.5495, 0.681, 0.6526], ["Al", 0.0111, 0.2318, 0.5069], ["O", 0.3531, 0.5053, 0.6035], ["O", 0.9829, 0.065, 0.6104], ["O", 0.3833, 0.2376, 0.9044]]}, "definitions": "The barrier for holes is the channel's valence edge less the insulator's, and that for electrons is the insulator's conduction edge less the channel's. By our own rule, the glass's valence edge passes over one filled level for every 20 anions, which in oxides usually puts it 0.2 to 0.7 eV under the highest, and with nitrogen can put it further. Its conduction edge passes over up to as many empty levels that are spread over fewer than ten atoms.", "run_times": ["r²SCAN and HSE06 on the channel's crystal in our DFT code (8 atoms): 28 s on 16 vCPUs (AMD EPYC).", "melt, quench and vibrations of the glass with PET-MAD, 6 runs (112 atoms): 1,629 to 2,533 s each on 4 vCPUs (AMD EPYC).", "r²SCAN relaxation of the glass in our DFT code, 6 runs (112 atoms): 223 to 724 s each on 16 vCPUs (AMD EPYC, Intel Xeon).", "levels of the glass in our DFT code, once with HSE06 and twice with dielectric-dependent PBE0, 6 runs (112 atoms): 414 to 774 s each on 16 vCPUs (AMD EPYC, Intel Xeon).", "melt and quench of the insulator on the channel with PET-MAD, 10 runs (254 atoms): 1,169 to 1,698 s each on 16 vCPUs (AMD EPYC).", "r²SCAN relaxation of the stack in our DFT code, 10 runs (254 atoms): 246 to 497 s each on 16 vCPUs (AMD EPYC, Intel Xeon)."]}